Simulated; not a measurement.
{"formula": "Zn0.25Mg0.75GeAs2", "space_group": "I-42d", "property": "random alloy", "of": {"alloy": "Zn1-xMgxGeAs2", "x": 0.75}, "method": {"name": "r²SCAN on a special quasirandom cell of 96 atoms, at 0 K and without the entropy of mixing; the gap is HSE06's without spin–orbit coupling, self-consistent on one k-point, plus what a dense mesh adds in the end members, and with degenerate band edges averaged", "program": "The DFT code, and icet 4.0 for the arrangement", "known_error": "In our tests on 14 alloys of tetrahedral semiconductors, the gap (with spin–orbit coupling, where that was calculated) was on average 0.2 eV narrower than the measured one (mostly at low temperature); outside the nitrides the bowing was on average 0.1 eV off, and usually too small; and six alloys' interaction parameters lay on average 0.03 eV from those fitted to phase diagrams, usually above."}, "notes": ["The gap with spin–orbit coupling is HSE06's, less the 0.06 eV that the coupling takes from the end members' gaps in r²SCAN, in proportion.", "The distances are means over each shared site's 4 nearest atoms.", "The formation energy is relative to hcp Mg, hcp Zn, diamond Ge and black As (not its usual form).", "Coordinates of k are in the reciprocal axes of the conventional cell."], "structure": {"cell": {"a": 5.877, "c": 11.177}, "sites": [[{"Zn": 0.25, "Mg": 0.75}, "4a", 0, 0, 0], ["Ge", "4b", 0, 0, 0.5], ["As", "8d", 0.2691, 0.25, 0.125]], "relaxed_in": "r²SCAN", "starting_structure": "one between the relaxed ZnGeAs2 and MgGeAs2, both begun in the structure of ZnGeAs2, which is a measured one from the Crystallography Open Database"}, "values": {"band_gap_eV": 1.34, "band_gap_with_spin_orbit_eV": 1.28, "gap_type": "direct", "valence_top_at": "Γ", "conduction_bottom_at": "Γ", "gaps_to_the_conduction_edge_at_other_points_eV": {"zone-boundary point k = (0.5, 0.5, 0)": 1.67}, "bowing_at_this_x_eV": 0.31, "end_members_gaps_in_this_structure_eV": {"ZnGeAs2": 1.04, "MgGeAs2": 1.51}, "mixing_energy_meV_per_atom": 5.9, "interaction_parameter_eV_per_shared_site": 0.127, "formation_energy_eV_per_atom": -0.321, "density_g_per_cm3": 4.42, "volume_Å3_per_atom": 24.13, "volume_above_vegards_law_percent": 0.1, "mean_nearest_neighbour_distances_Å": {"Zn–As": 2.49, "Mg–As": 2.6}}, "ground_state": {"method": "r²SCAN", "program": "dft", "energy_above_hull_meV_per_atom": 12}, "notes_on_the_results": {"notes": ["Among measured and predicted phases the hull is of Mg3As2 (Ia-3), GeAs (C2/m), ZnGeAs2 (I-42d) and GeAs2 (Pbam), and lies 6 meV per atom below the end members in this structure, from which the mixing energy is taken.", "The structure is the supercell's average, in ZnGeAs2's symmetry, and the atoms lie up to 0.14 Å from its sites. A learned potential took the relaxation's first steps, and DFT finished it."]}, "run_times": {"this_property": ["r²SCAN single point, 3 runs (8 atoms): from 9 s (75 k-points, spin-polarised) to 9 s (200 k-points) on 4 vCPUs (AMD EPYC), summing to 27 s.", "r²SCAN relaxation (8 atoms, 5×5×5 k-mesh, 5 steps): 12 s on 4 vCPUs (AMD EPYC).", "r²SCAN single point with band energies, 2 runs (8 atoms, 147 k-points): 9 s (bands at 13 k-points) and 14 s (bands at 70 k-points) on 4 vCPUs (AMD EPYC).", "The learned potential PET-MAD, first guess at the structure, which DFT may not use (8 atoms): 11 s on 4 vCPUs (AMD EPYC).", "r²SCAN single point, 4 runs (8 atoms): from 12 s (200 k-points) to 14 s (96 k-points) on 4 vCPUs (AMD EPYC), summing to 52 s.", "r²SCAN relaxation (8 atoms, 75 k-points, 5 steps): 14 s on 4 vCPUs (AMD EPYC).", "r²SCAN relaxation (96 atoms, 2×2×2 k-mesh, 4 steps): 1.9 min on 16 vCPUs (AMD EPYC).", "r²SCAN single point with band energies, 4 runs (8 atoms): from 10 s (12 k-points, bands at 5 k-points) to 15 s (75 k-points, bands at 49 k-points) on 4 vCPUs (AMD EPYC), summing to 46 s.", "r²SCAN single point with band energies (96 atoms, 1 k-point, bands at 3 k-points): 29 s on 16 vCPUs (AMD EPYC).", "The learned potential PET-MAD, relaxations of the shaken end members, with the choice of their supercell (96 atoms): 78 s on 4 vCPUs (AMD EPYC).", "HSE06 single point with band energies, 4 runs (8 atoms, bands at 5 k-points): from 20 s (12 k-points) to 27 s (75 k-points) on 16 vCPUs (AMD EPYC), summing to 93 s.", "icet and the learned potential PET-MAD, search for a special quasirandom structure, and its relaxation to start DFT from (96 atoms): 76 s on 4 vCPUs (AMD EPYC).", "r²SCAN+SOC single point with band energies, 2 runs (8 atoms, 12 k-points, bands at 5 k-points): 23 s each on 4 vCPUs (AMD EPYC).", "HSE06 single point with unfolded bands (96 atoms, 1 k-point, bands at 2 k-points): 23 min on 32 vCPUs (AMD EPYC).", "Together these used 14 vCPU-hours.", "Its runs, timed or not, include those on its pure end members."]}}